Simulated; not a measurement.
{"formula": "K2Tl2PtO6", "space_group": "C2/m", "property": "band gap", "method": {"name": "HSE06, without phonons or spin–orbit coupling, but for the values that name the coupling", "program": "dft", "known_error": "We have no test on such crystals, and in our tests on nine compounds of Pd, Pt or Ir without moments, none an oxide, fluoride or chloride, HSE06 missed the measured gap by 0.3 eV on average, either way."}, "notes": ["The change that spin–orbit coupling makes to the gap is from HSE06 made self-consistent with it.", "Coordinates of k are in the reciprocal axes of the conventional cell."], "values": {"band_gap_eV": 2.4, "gap_type": "indirect", "valence_top_at": "zone-boundary point k = (0, 1, 0.5)", "conduction_bottom_at": "Γ", "least_direct_gap_eV": 2.66, "least_direct_gap_at": "Γ", "band_gap_with_spin_orbit_eV": 2.33, "least_direct_gap_with_spin_orbit_eV": 2.59}, "structure": {"cell": {"a": 5.843, "b": 9.894, "c": 6.423, "beta": 107.74}, "sites": [["K", "4g", 0, 0.1696, 0], ["Tl", "4h", 0, 0.3353, 0.5], ["Pt", "2c", 0, 0, 0.5], ["O", "4i", 0.232, 0, 0.3236], ["O", "8j", 0.206, 0.1491, 0.6782]], "relaxed_in": "r²SCAN", "starting_structure": "a calculated one from the Alexandria database"}, "ground_state": {"method": "r²SCAN", "program": "dft", "energy_above_hull_meV_per_atom": 0, "band_gap_eV": 1.49, "band_gap_with_spin_orbit_eV": 1.44, "magnetic_order": "none"}, "run_times": {"this_property": ["HSE06 single point with band energies, 2 runs (11 atoms): 14 s (3×3×3 k-mesh, bands at 1 k-point) and 33 s (100 k-points, bands at 5 k-points) on 16 vCPUs (Intel Xeon).", "HSE06+SOC single point with band energies (11 atoms, 3×3×3 k-mesh, bands at 1 k-point): 26 s on 16 vCPUs (AMD EPYC).", "Together these used 19 vCPU-minutes."]}}